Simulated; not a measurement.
{"formula": "La2PtAu", "space_group": "Amm2", "property": "plasma frequency and Fermi velocity", "method": {"name": "r²SCAN", "program": "The DFT code and BoltzTraP2 26.3.1", "known_error": "In our tests on 28 metals, its plasma frequencies missed the measured ones by 13% in the median and were mostly too high, most of all in the magnets Fe and FeSn, at 1.7 and 2.6 times the measured."}, "notes": ["BoltzTraP2 interpolated the bands from 318 irreducible k-points. The sums over the Fermi surface are at 300 K, without spin–orbit coupling. The plasma frequency is Drude's, unscreened. All electrons are taken to have one mean free path λ, which isn't calculated. Correlations that make electrons heavier are left out."], "structure": {"cell": {"a": 4.639, "b": 4.003, "c": 11.401}, "sites": [["La", "2a", 0, 0, 0], ["La", "2b", 0.5, 0, 0.2715], ["Pt", "2a", 0, 0, 0.7311], ["Au", "2b", 0.5, 0, 0.5492]], "relaxed_in": "r²SCAN", "starting_structure": "a calculated one from the Open Quantum Materials Database"}, "values": {"plasma_frequency_eV": 4.66, "rms_fermi_velocity_1e5_m_per_s": 5.24, "resistivity_times_mean_free_path_1e-16_ohm_m2": 12.4, "lowest_plasma_frequency_eV": 4.33, "highest_plasma_frequency_eV": 5.12, "resistivity_times_mean_free_path_along_best_axis_1e-16_ohm_m2": 10.6, "resistivity_times_mean_free_path_along_worst_axis_1e-16_ohm_m2": 14.2}, "ground_state": {"method": "r²SCAN", "program": "dft", "energy_above_hull_meV_per_atom": 13, "magnetic_order": "none"}, "notes_on_the_results": {"notes": ["The plasma frequency is 5.12 eV along a, 4.50 along b and 4.33 along c, with a root mean square of 4.66. On their own k-mesh, these sums have 0.80 states per eV and atom at the Fermi level.", "The resistivity times λ is 10.6 × 10⁻¹⁶ Ω m² along a, 13.2 along b and 14.2 along c, with a harmonic mean of 12.4.", "The remaining notes are on the crystal's structure and ground state.", "The crystal lies 13 meV per atom above another structure of this formula, one from our own calculations in space group Pmma."]}, "run_times": {"this_property": ["r²SCAN single point with band energies, 3 runs (4 atoms, 420 k-points): from 19 s (bands at 132 k-points) to 36 s (bands at 320 k-points) on 4 vCPUs (AMD EPYC), summing to 76 s.", "BoltzTraP2, band interpolation and Boltzmann transport, 2 runs (4 atoms, 4 bands): 8 s (132 irreducible k-points) and 8 s (318 irreducible k-points) on 4 vCPUs (AMD EPYC).", "Together these used 6.1 vCPU-minutes."]}}